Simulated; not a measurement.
{"formula": "SrCrReO6", "space_group": "P312", "property": "relaxed structure and formation energy", "method": {"name": "r²SCAN+U (U = 1 eV on Cr)", "program": "dft", "known_error": "On oxides and halides with a U in our tests, it missed measured formation enthalpies by 0.03 eV per atom and volumes by 1% on average. Its competing phases and elements may have used any of our builds. Put on one zero, their energies agreed within 0.13 meV per atom in nine of ten, but about one magnetic run in fifty ended in another state."}, "notes": ["A learned potential took the relaxation's first steps, and DFT finished it. No distortion of lower symmetry was looked for, except any that an order of spins or orbitals brings, so the crystal may be unstable against one.", "The values with spin–orbit coupling rest on a further run, with no atom moved and the spins started along c. All the others leave it out.", "The hull is built from a list of measured and predicted phases of these elements, in the same method. Most of those were relaxed by a learned potential and then loosely by DFT, which in a few left the potential's cell as it was.", "The energies of the metals with a U, and of O₂, F₂ and Cl₂, each have a shift that is fitted to measured formation enthalpies.", "The formation energy is relative to fcc Sr (ferromagnetic in r²SCAN, unlike the real metal; the moments lower that metal by about 8 meV per Sr atom), Cr's fitted energy, hcp Re and O₂'s fitted energy.", "Our list of phases has no other structure of this formula, so none was compared.", "Its gap is called direct or indirect in the zone of the magnetic cell, which is 4 times as large as the crystal's primitive cell and folds its bands.", "In our tests on oxides, the gap in r²SCAN with a U missed measured ones by 0.5 eV on average, and was about as often too wide as too narrow.", "r²SCAN+U can choose the wrong magnetic order, or give one to a crystal that really has none."], "structure": {"cell": {"a": 5.142, "c": 5.306}, "sites": [["Sr", "1a", 0, 0, 0], ["Cr", "1d", "1/3", "2/3", 0.5], ["Re", "1f", "2/3", "1/3", 0.5], ["O", "6l", 0.3885, 0.0136, 0.6996]], "relaxed_in": "r²SCAN+U (U = 1 eV on Cr)", "before_relaxation": {"source": "a calculated one from the Open Quantum Materials Database", "space_group": "P312", "cell": {"a": 5.168, "c": 5.213}, "sites": [["Sr", "1a", 0, 0, 0], ["Cr", "1d", "1/3", "2/3", 0.5], ["Re", "1f", "2/3", "1/3", 0.5], ["O", "6l", 0.3872, 0.0133, 0.7064]]}}, "values": {"formation_energy_eV_per_atom": -2.403, "energy_above_hull_meV_per_atom": 43, "band_gap_eV": 1.41, "gap_is_direct": false, "least_direct_gap_eV": 1.44, "density_g_per_cm3": 5.77, "volume_Å3_per_atom": 13.5, "magnetic_order": "antiferromagnetic", "kind_of_order_is_decided_in_this_method": true, "net_moment_μB_per_formula_unit": 0.0, "formation_energy_with_spin_orbit_eV_per_atom": -2.395, "band_gap_with_spin_orbit_eV": 1.34, "dimensions_of_bonding": 3, "is_polar": false, "nearest_neighbours_Å": {"Re–O": 1.88, "Cr–O": 1.97, "Sr–O": 2.53}, "neighbours": {"Sr": "6 O at 2.53 Å [SrO₆ octahedron, angles 85 to 97°]", "Cr": "6 O at 1.97 Å [CrO₆ octahedron, angles 77 to 97°]", "Re": "6 O at 1.88 Å [ReO₆ octahedron, angles 81 to 97°]", "O": "1 Re at 1.88 Å, 1 Cr at 1.97 Å (Re–O–Cr 101°) and 1 Sr at 2.53 Å"}, "shortest_distances_of_other_pairs_Å": {"Cr–Re": 2.97, "Sr–Cr": 3.98, "Sr–Re": 3.98}, "lowest_mixture_of_other_formulas": [{"formula": "SrRe2O8", "space_group": "R-3", "share_of_atoms": 0.458, "formation_energy_eV_per_atom": -2.3, "structure_is_by_analogy": true}, {"formula": "Cr2O3", "space_group": "R-3c", "share_of_atoms": 0.278, "formation_energy_eV_per_atom": -2.375, "structure_is_from": "the Materials Project"}, {"formula": "Sr5Re2O12", "space_group": "R-3c", "share_of_atoms": 0.264, "formation_energy_eV_per_atom": -2.775, "structure_is_from": "the Materials Project"}], "energy_above_that_mixture_meV_per_atom": 43}, "notes_on_the_results": {"notes": ["The lowest orders that were compared lie within 1 meV per magnetic atom of each other, so in this method the crystal would order only below about 10 K, if at all, unless other pairs of spins couple more strongly.", "Through its 6 O, Sr shares corners with 6 Cr and 6 Re. Through its 6 O, Cr shares edges with 3 Re, and corners with 6 Sr. Through its 6 O, Re shares edges with 3 Cr, and corners with 6 Sr.", "The relaxed crystal is itself among the listed phases, one from OQMD.", "Occupations of the d shells' natural orbitals, out of 1 for each spin, with U = 1 eV on Cr: Cr, majority 0.97, 0.96 × 2, 0.31 × 2 and minority 0.24 × 2, 0.10 × 2, 0.08."]}, "run_times": {"relaxation_and_ground_state": ["The learned potential PET-OMat, first guess at the structure, which DFT may not use (9 atoms): 8 s on 4 vCPUs (Intel Xeon).", "r²SCAN+U single point, 11 runs: from 7 s (9 atoms, 81 k-points, light settings) to 49 s (18 atoms, 48 k-points, spin-polarised, light settings) on 4 vCPUs (Intel Xeon), summing to 4.6 min.", "r²SCAN+U single point, 5 runs (spin-polarised): from 13 s (36 atoms, 48 k-points, light settings) to 1.7 min (36 atoms, 128 k-points) on 16 vCPUs, summing to 3.1 min.", "r²SCAN+U relaxation (9 atoms, 81 k-points, spin-polarised, 6 steps): 27 s on 4 vCPUs (Intel Xeon).", "r²SCAN+U single point with band energies, 4 runs (36 atoms, spin-polarised): from 29 s (16 k-points, bands at 12 k-points) to 2.1 min (128 k-points, bands at 42 k-points) on 16 vCPUs, summing to 4.2 min.", "r²SCAN+U+SOC single point with band energies (36 atoms, 16 k-points, bands at 12 k-points): 29 s on 16 vCPUs (AMD EPYC).", "Together these used 2.4 vCPU-hours."]}}